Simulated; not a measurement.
{"formula": "AlCr3VS8", "space_group": "R3m", "property": "orbital make-up of the electronic states", "method": {"name": "r²SCAN, with Löwdin's projections of the states", "program": "our DFT code", "known_error": "In our tests on 61 crystals, our DFT code and VASP agreed within 0.05 eV on a centre and 1 point on a share nine times in ten, but another choice of orbitals often changes a share by 10 to 60% of itself, and typically moves a centre by 0.1 eV, or by 0.3 for an early metal's d and 0.7 for a metal's p."}, "notes": ["Our DFT code projects the states on free atoms' orbitals, made orthogonal by Löwdin's method, and our own script averages over energy, so counts and shares are approximate.", "A shell's centre is the mean energy of the middle 80% of its filled states, over all its element's atoms, and its marks are the means around their 10% and 90% points. Its count includes its share of the bonds, so a formally empty shell has one too.", "Energies are from the valence-band top, and states are counted down to −17 eV. A shell may have gaps between its marks, so its centre is a mean and needn't be a level. Weight in a distant band can pull a mark far out, and the centre too.", "The shares of the highest filled and the lowest empty state are means over any states that are degenerate with them. Those within 0.3 eV can differ, since a flatter band nearby can outweigh that state.", "The rest of the states lies in shells that aren't named, such as most elements' outer s, or in no orbital, as between the atoms. Most metals' empty p shells aren't projected on, so their neighbours' counts and shares take in part of that weight.", "The remaining notes are on the crystal's structure and ground state.", "r²SCAN can choose the wrong magnetic order, or give one to a crystal that really has none."], "caution": "The crystal's structure or ground state is in some doubt; see the notes after the results.", "values": {"filled_shells": {"Al 3p": {"electrons_per_atom": 1.6, "centre_eV": null, "lower_mark_eV": null, "upper_mark_eV": -2.3}, "Cr 3d": {"electrons_per_atom": 4.7, "centre_eV": -2.29, "lower_mark_eV": -5.5, "upper_mark_eV": -0.7}, "V 3d": {"electrons_per_atom": 3.6, "centre_eV": -2.53, "lower_mark_eV": -6.1, "upper_mark_eV": -0.2}, "S 3p": {"electrons_per_atom": 4.6, "centre_eV": -3.17, "lower_mark_eV": -5.2, "upper_mark_eV": -1.1}}, "shares_within_0.3_eV_of_the_valence_band_top_percent": {"V 3d": 52, "S 3p": 35, "Cr 3d": 9, "the rest": 3}, "shares_within_0.3_eV_of_the_conduction_band_bottom_percent": {"V 3d": 64, "S 3p": 20, "Cr 3d": 12, "Al 3p": 1, "the rest": 4}, "shares_of_the_highest_filled_state_percent": {"S 3p": 48, "V 3d": 38, "Cr 3d": 10, "the rest": 4}, "shares_of_the_lowest_empty_state_percent": {"V 3d": 62, "S 3p": 18, "Cr 3d": 16, "the rest": 4}}, "structure": {"cell": {"a": 6.978, "c": 16.875}, "sites": [["Al", "3a", 0, 0, 0], ["Cr", "9b", 0.1568, 0.8432, 0.4587], ["V", "3a", 0, 0, 0.6041], ["S", "3a", 0, 0, 0.3776], ["S", "3a", 0, 0, 0.8659], ["S", "9b", 0.1547, 0.8453, 0.7087], ["S", "9b", 0.1701, 0.8299, 0.2054]], "relaxed_in": "r²SCAN", "starting_structure": "a calculated one, made by putting other elements into a structure from the Materials Project or the Crystallography Open Database and relaxing it with the learned potential PET-OMat"}, "ground_state": {"method": "r²SCAN", "program": "our DFT code", "energy_above_hull_meV_per_atom": 6, "magnetic_order": "antiferromagnetic"}, "notes_on_the_results": {"notes": ["Part of Al 3p lies far down, among the s bands, which pull its lower mark down to −13.5 eV, and can pull its centre too, which comes out at −7.52 eV, so neither is given as a value.", "The remaining notes are on the crystal's structure and ground state.", "In its magnetic order, a distortion strains the crystal by up to 0.5% and shifts atoms by up to 0.03 Å, which is averaged out in the structure that is given.", "Without a U, the gap in r²SCAN of a compound with moments on an open d shell can be several times too narrow."]}, "run_times": {"this_property": ["Our DFT code, r²SCAN single point with density of states (26 atoms, 5×5×5 k-mesh, 10×10×10 k-mesh for the density of states, spin-polarised): 21 min on 16 vCPUs (AMD EPYC)."]}}